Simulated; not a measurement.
{"formula": "Li3RhH6", "space_group": "Pnma", "property": "refractive index and optical absorption", "method": {"name": "r²SCAN by independent particles, moved to HSE06's gap, without excitons, local fields, phonons or spin–orbit coupling", "program": "dft", "known_error": "In our tests on 54 crystals with direct gaps over 1.2 eV, it missed the refractive index measured below the gap by 3% on average, while Abbe numbers were about a quarter too high, and absorption near the edge was often only half the measured."}, "notes": ["If this gap lies between the filled and the empty d levels of Rh, excitations within that shell can absorb light far below it.", "The onsets share the error of HSE06's gap. In our tests on 13 compounds of Ru, Rh or Os without moments, to which it gave under 2.3 eV, HSE06's gap was always wider than the measured one, by 0.35 eV on average.", "Coordinates of k are in the reciprocal axes of the conventional cell.", "The remaining notes are on the crystal's structure and ground state.", "The gap in r²SCAN is typically 20 to 30% too narrow, by our tests."], "structure": {"cell": {"a": 8.43, "b": 4.729, "c": 8.467}, "sites": [["Li", "4c", 0.0427, 0.25, 0.1299], ["Li", "4c", 0.2236, 0.25, 0.7479], ["Li", "4c", 0.3995, 0.25, 0.0229], ["Rh", "4c", 0.2258, 0.25, 0.3967], ["H", "4c", 0.1171, 0.25, 0.5578], ["H", "4c", 0.3286, 0.25, 0.2345], ["H", "8d", 0.106, 0.0079, 0.3244], ["H", "8d", 0.1546, 0.5037, 0.9665]], "relaxed_in": "r²SCAN", "starting_structure": "a calculated one from the Materials Project"}, "values": {"refractive_index_at_long_wavelengths": 2.02, "electronic_permittivity": 4.06, "refractive_index_at_589_nm": 2.08, "refractive_index_at_589_nm_by_polarisation": {"along a": 2.1, "along b": 2.12, "along c": 2.03}, "birefringence_at_long_wavelengths": 0.073, "birefringence_at_589_nm": 0.093, "abbe_number": 21, "onset_of_direct_absorption_at_1_per_μm_eV": 3.96, "onset_above_band_gap_eV": 0.45, "onset_of_direct_absorption_at_10_per_μm_eV": 4.62, "direct_absorption_at_589_nm_per_μm": 0, "efficiency_of_an_ideal_solar_cell_0.5_μm_thick_by_direct_absorption_percent": 0.0}, "ground_state": {"method": "r²SCAN", "program": "dft", "energy_above_hull_meV_per_atom": 0, "magnetic_order": "none"}, "notes_on_the_results": {"notes": ["Every transition is moved up by 0.76 eV, which makes the least direct gap 3.90 eV, as in HSE06. The band gap in HSE06 is 3.51 eV, and without phonons nothing is absorbed between the two.", "The transition across r²SCAN's least direct gap, at a point near k = (0, 0.4, 0), is weak: its Kane energy 2|p|²/m is 0.61 eV, as a mean over polarisations (0.00 along a, 1.8 along b and 0.00 along c). The first transition at that point whose mean Kane energy is 1 eV or more lies 0.68 eV higher.", "Some polarisation reaches 1 per μm at 3.91 eV, and at 4.40 eV all of them do, a spread of 0.49 eV. By axis, it is first reached at 4.03 eV along a, 3.91 eV along b and 4.40 eV along c.", "Up to 11 eV, the mean ε₂, smoothed, has peaks of 6.3 at 6.6 eV and 4.3 at 10.3 eV."]}, "run_times": {"this_property": ["HSE06 single point with band energies (40 atoms, 45 k-points, bands at 8 k-points): 31 s on 16 vCPUs (AMD EPYC).", "r²SCAN single point with independent-particle optics, 2 runs (40 atoms, 54 k-points): 20 s (1 k-point for the optics, 74 empty bands) and 5.9 min (109 empty bands) on 4 vCPUs (AMD EPYC).", "Together these used 33 vCPU-minutes."]}}